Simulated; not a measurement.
{"formula": "BaCoTe2O8", "space_group": "C2/m", "property": "electric field gradients and quadrupole couplings", "method": {"name": "r²SCAN+U (U = 2.3 eV on Co)", "program": "dft", "known_error": "In our tests on 74 crystals, none a known magnet or with a U, 83 quadrupole couplings lay typically 10% from the measured ones, but small ones can be far off, and in four salts with nearly degenerate d orbitals Fe's Mössbauer splittings were mostly 1.6 to 3 times too large."}, "notes": ["The gradients are for atoms at rest. Vzz is the tensor's principal value of largest size. A coupling is the size of eQVzz/h, for the isotope's tabulated quadrupole moment Q (Stone, IAEA, INDC(NDS)-0833, 2021). A site's number counts its element's sites in the structure's order.", "Spin–orbit coupling is left out, which can move the gradients at and beside Te. In our tests it moved some heavy elements' by next to nothing, and Bi's in Bi₂Se₃ by over half.", "The gradients are those of the magnetic state, whose order, uneven filling of the orbitals or slight distortion can give a site a gradient or an asymmetry that the structure's symmetry forbids. Where it makes a site's atoms differ, the largest is given. An NQR line leaves out the hyperfine field of that order, which would split it.", "The remaining notes are on the crystal's structure and ground state.", "In our tests on oxides, the gap in r²SCAN with a U missed measured ones by 0.5 eV on average, and was about as often too wide as too narrow.", "r²SCAN+U can choose the wrong magnetic order, or give one to a crystal that really has none."], "caution": "The crystal's structure or ground state is in some doubt; see the notes after the results.", "values": {"sites": {"Ba": {"Vzz_1e21_V_per_m2": -17.5, "asymmetry": 0.02, "isotope": "137Ba", "quadrupole_coupling_size_MHz": 100, "highest_NQR_line_MHz": 50.0}, "Co": {"Vzz_1e21_V_per_m2": -9.02, "asymmetry": 0.14, "Vzz_axis": "at 82° to its shortest bond (to O)", "isotope": "59Co", "quadrupole_coupling_size_MHz": 91.6, "highest_NQR_line_MHz": 19.6}, "Te": {"Vzz_1e21_V_per_m2": -3.37, "asymmetry": 0.39}, "O1": {"Vzz_1e21_V_per_m2": 16.6, "asymmetry": 0.28, "isotope": "17O", "quadrupole_coupling_size_MHz": 10.3, "highest_NQR_line_MHz": 3.03}, "O2": {"Vzz_1e21_V_per_m2": 15.0, "asymmetry": 0.01, "isotope": "17O", "quadrupole_coupling_size_MHz": 9.26, "highest_NQR_line_MHz": 2.78}, "O3": {"Vzz_1e21_V_per_m2": 14.5, "asymmetry": 0.15, "isotope": "17O", "quadrupole_coupling_size_MHz": 8.97, "highest_NQR_line_MHz": 2.68}}}, "structure": {"cell": {"a": 8.49, "b": 5.839, "c": 7.936, "beta": 95.4}, "sites": [["Ba", "2a", 0, 0, 0], ["Co", "2c", 0, 0, 0.5], ["Te", "4i", 0.3774, 0, 0.7032], ["O", "4i", 0.236, 0, 0.5169], ["O", "4i", 0.3061, 0, 0.9127], ["O", "8j", -0.0013, 0.2431, 0.2989]], "relaxed_in": "r²SCAN+U (U = 2.3 eV on Co)", "starting_structure": "a calculated one from the Alexandria database"}, "ground_state": {"method": "r²SCAN+U", "program": "dft", "energy_above_hull_meV_per_atom": 159, "magnetic_order": "antiferromagnetic"}, "notes_on_the_results": {"notes": ["By Löwdin's projections, Co's d orbitals hold 7.19 electrons, and dxy + dx²−y² − (dxz + dyz)/2 − dz² is −0.41, with z along the axis of Vzz. These counts move charge from anions to cations, so they compare only between sites with like neighbours, and to about 0.03 electron. A positive imbalance makes Vzz more positive, but uneven p orbitals, which aren't counted, often outweigh it.", "The remaining notes are on the crystal's structure and ground state.", "The electrons with a U may settle in several states, and this is the lowest that a search found in this cell."]}, "run_times": {"this_property": ["r²SCAN+U single point with electric field gradients (24 atoms, 120 k-points, spin-polarised): 41 s on 16 vCPUs (AMD EPYC).", "r²SCAN+U single point (24 atoms, 120 k-points, spin-polarised): 48 s on 16 vCPUs (AMD EPYC).", "Together these used 24 vCPU-minutes."]}}